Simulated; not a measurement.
{"formula": "Mg3Sb2", "space_group": "P-3m1", "property": "point defect", "of": {"defect": "O on Sb's site"}, "method": {"name": "r²SCAN+rVV10 supercell at one k-point, searched from several starting structures in PBEsol, corrected for its size, and set against HSE06's band edges", "program": "VASP 6.6.1, with our DFT code for the band edges and the permittivity, and pydefect 0.10.1 for the correction", "known_error": "Twenty donors' levels were 0.15 eV from measured ones on average, but the seven deeper than 0.1 eV were 0.4 off and the worst 1.4; formation energies were 0.5 eV off for Schottky and Frenkel pairs, nearly all in halides, and a like calculation of neutral oxygen vacancies was 0.8 eV off."}, "notes": ["Charges from +1 to −1 were calculated, in a supercell of 50 atoms whose images lie 10.7 Å apart. There, at one mean-value k-point, away from Γ, VASP relaxed twelve defect structures with PBEsol, and then, with r²SCAN+rVV10, the best at each charge that the defect held. A relaxation stops, often at its first step in the second functional, once it is predicted to gain under 4 meV more in the first or 8 meV in the second, and that gain is counted. One that runs out of steps may have up to 50 meV left. The size correction (after Kumagai and Oba) uses a static permittivity of 25 to 27 by axis.", "O₂ is taken as no richer than at 1000 K and 1 bar, and all else is at 0 K.", "Only the nearest neighbours are listed, so longer bonds may be left out.", "The remaining notes are on the crystal's structure and ground state.", "A real form can lie above another if it is made at high pressure or temperature. DFT can also misrank two forms, as r²SCAN puts rutile above anatase, and hcp Co above bcc.", "Without spin–orbit coupling, a narrow gap in r²SCAN+rVV10 of a compound of Sb, Te, Hg or Tl can be too wide as well as too narrow.", "With spin–orbit coupling a gap in r²SCAN+rVV10 is usually too narrow, so it needn't be nearer the real one than the gap without."], "caution": "The crystal's structure or ground state is in some doubt; see the notes after the results.", "structure": {"cell": {"a": 4.554, "c": 7.216}, "sites": [["Mg", "1a", 0, 0, 0], ["Mg", "2d", "1/3", "2/3", 0.3666], ["Sb", "2d", "1/3", "2/3", 0.7721]], "relaxed_in": "r²SCAN+rVV10", "starting_structure": "a measured one from the Crystallography Open Database"}, "values": {"host_band_gap_eV": 0.62, "stable_charges": [1, 0], "transition_levels": [{"charges": "+1/0", "above_valence_band_eV": 0.62, "below_conduction_band_eV": 0.0, "kind": "shallow donor"}], "formation_energy_with_fermi_level_at_valence_band_top_eV": {"+1": 1.26, "0": 1.88, "-1": 2.72}, "formation_energy_with_fermi_level_in_mid_gap_eV": 1.57, "growth_for_these_energies": {"favours_the_defect": "most", "chemical_potentials_from_elements_at_0_K_eV": {"O": -6.05, "Sb": -1.22}, "in_equilibrium_with": ["elemental Mg", "solid MgO from the Materials Project"]}}, "ground_state": {"method": "r²SCAN+rVV10", "program": "our DFT code", "energy_above_hull_meV_per_atom": 7, "magnetic_order": "none"}, "notes_on_the_results": {"notes": ["Aligned by the mean electrostatic potential, HSE06's valence-band top lies 0.16 eV below r²SCAN+rVV10's, and its conduction-band bottom 0.06 eV below r²SCAN+rVV10's, whose gap is 0.52 eV with the supercell's settings. These values leave out spin–orbit coupling, which narrows the ground state's gap by 0.12 eV. Unless it is said below, a deep level stays put while those edges move, so its depth changes by that edge's shift.", "The level (+1/0) is shallow: no deeper state of its electron was found by a search that began in PBEsol, and a hydrogen-like model with a calculated band mass of 0.22 free-electron masses binds it by under 0.01 eV. No negative state was found to be stable in the gap (though the crossing (+1/−1) lies only 0.11 eV inside the conduction band).", "At a charge of +1, it has 4 Mg at 2.04 Å, where Sb had 7 Mg at 2.81 to 3.10 Å (of which 3 Mg are now 4.26 to 4.32 Å away), and lies 1.2 Å off the site.", "At a charge of −1 it or the atoms near it can rearrange, but the best such structure that was found misses being stable by 0.22 eV where it comes nearest: it has 4 Mg at 1.97 to 2.02 Å, where Sb had 7 Mg at 2.81 to 3.10 Å (of which 3 Mg are now 3.57 to 4.25 Å away), and lies 1.4 Å off the site, and one Mg atom has moved 2.0 Å towards the defect's site.", "The remaining notes are on the crystal's structure and ground state.", "The crystal lies 7 meV per atom above another structure of this formula, one from the Materials Project in space group Ia-3."]}, "run_times": {"this_property": ["Our DFT code, r²SCAN single point, 2 runs (5 atoms): 3 s (100 k-points) and 4 s (320 k-points) on 4 vCPUs (AMD EPYC).", "Our DFT code, r²SCAN single point with band energies, 4 runs (5 atoms): from 4 s (240 k-points, bands at 12 k-points) to 7 s (240 k-points, bands at 118 k-points) on 4 vCPUs (AMD EPYC), summing to 23 s.", "Our DFT code, HSE06 single point with band energies (5 atoms, 144 k-points, bands at 2 k-points): 33 s on 16 vCPUs (AMD EPYC).", "Our DFT code, r²SCAN DFPT Γ-point phonons, permittivity and Born charges with their ground state (5 atoms, 144 k-points, 1,152-point k-mesh for the density and further k-points of its own for the field's response): 46 s on 16 vCPUs (AMD EPYC).", "pydefect, finite-size charge corrections, 11 runs: 2 to 3 s each on 4 vCPUs, summing to 28 s.", "Its runs, timed or not, include those on the perfect crystal, and any on an element, but not those behind its hull of competing phases."]}}